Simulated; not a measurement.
{"formula": "CeAl2", "space_group": "Fd-3m", "property": "magnetic ground state among collinear orders", "method": {"name": "r²SCAN", "program": "dft", "known_error": "On compounds of Ce, Yb and the actinides in our tests, it told rightly whether a magnet has a net moment or is an antiferromagnet in 29 of 41, and gave moments to 30 of 43 that have no magnetic order."}, "notes": ["The moments are spins alone, and a site's is that within a sphere whose radius is about 0.4 of its atom's shortest bond.", "The polarisation is averaged over about 0.1 eV.", "r²SCAN leaves the 4f electron of trivalent Ce at the Fermi level, which can make an insulator a metal. A partly filled 4f shell has several states in r²SCAN, and a calculation can end in one that is up to 0.1 eV per atom above the lowest.", "r²SCAN can give a metal moments that are too large, or that the real one lacks, and can choose the wrong order.", "The moment on Ce is the spin alone, without the orbital moment, which opposes the spin and is usually larger."], "caution": "Some of these results are doubtful; see the notes after them.", "values": {"magnetic_order": "ferromagnetic", "kind_of_order_is_decided_in_this_method": false, "net_moment_μB_per_formula_unit": 1.09, "magnetisation_T": 0.2, "site_moments_μB": {"Ce": 0.95}, "spin_polarisation_at_fermi_level_percent": 39, "list_of_orders_from_another_structure_or_filling": [{"order": "spins opposed in 3/4 of the Ce–Ce pairs at 3.44 Å and 5/12 at 6.60 Å", "energy_meV_per_magnetic_atom": -43}, {"order": "spins opposed in 1/4 of the Ce–Ce pairs at 3.44 Å and 7/12 at 6.60 Å", "energy_meV_per_magnetic_atom": -40}, {"order": "spins opposed in 1/4 of the Ce–Ce pairs at 3.44 Å and 3/4 at 6.60 Å", "energy_meV_per_magnetic_atom": -4.4}, {"order": "spins opposed in half of the Ce–Ce pairs at 3.44 Å and half at 6.60 Å", "energy_meV_per_magnetic_atom": -0.3}, {"order": "parallel spins", "energy_meV_per_magnetic_atom": 0}]}, "measured": ["The measured magnetic order is antiferromagnetic, in a modulated pattern, down to 0.4 K, by neutron diffraction, on a polycrystal and a single crystal (Barbara et al., Journal of Applied Physics, 1979).", "A real order can be non-collinear, or repeat over a longer distance than any of the few arrangements that are calculated.", "Measured: ordered moment 0.53 μB (for Ce).", "Measured: ordered moment 0.8 μB (for Ce, approximate amplitude of sinusoidally modulated moment (spin density wave))."], "structure": {"origin_choice": 2, "cell": {"a": 7.99}, "sites": [["Ce", "8a", 0.125, 0.125, 0.125], ["Al", "16d", 0.5, 0.5, 0.5]], "relaxed_in": "r²SCAN", "starting_structure": "a measured one from the Crystallography Open Database"}, "ground_state": {"method": "r²SCAN", "program": "dft", "energy_above_hull_meV_per_atom": 0}, "notes_on_the_results": {"notes": ["By their coarse meshes of k-points, the list's energies can be several meV off.", "The magnetic order is undecided, since an order that lay near or below parallel spins in rougher runs has no final run on this structure. The values are for the lowest that has one.", "This is the lowest state found from eight collinear starts. The list's distances and energies, per Ce, are from rougher runs with fewer k-points, on the structure to which parallel spins first relaxed. With the two compared states relaxed and with the full k-points, the best other state lies 4.0 meV per Ce higher. The list leaves out further states, from +23 up.", "Parallel spins gain 56 meV per Ce by a distortion that changes the crystal's symmetry, to which an opposed order led. Much of that gain may come from another filling of the f orbitals, and not from the atoms' moves.", "A distortion to a lower symmetry strains the crystal by up to 0.6%, which is averaged out in the structure that is given.", "Another order, which lay 4.4 meV per Ce below parallel spins in the rougher runs, has no final run on this state's structure. So their lead may be smaller.", "The list is from before parallel spins gained 56 meV per Ce, so its differences hold much of that gain, and aren't couplings of the spins."]}}